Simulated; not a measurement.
{"formula": "GaIrO4", "space_group": "I4_1md", "property": "magnetic moments under pressure", "method": {"name": "r²SCAN, from cells of slightly less and more volume with the shape and atoms relaxed, at 0 K", "program": "The DFT code (and the DFT code for the ground state's spin–orbit coupling)", "known_error": "In our tests of r²SCAN on three strongly magnetic metals, the net moment's fall with pressure was within 12% of the measured one in two of them, but three times too small in YFe₂, and in 29 crystals whose d ln m/d ln V was 1 or more, another meta-GGA found no magnetic order in half, and typically differed by a factor of two in the rest."}, "notes": ["The values leave out spin–orbit coupling.", "The remaining notes are on the crystal's structure and ground state.", "Without a U, r²SCAN can turn an insulating oxide or halide with moments into a metal.", "The magnetic orders were compared without spin–orbit coupling, which is strong on Ir, and can change which is lowest.", "r²SCAN can give a metal moments that are too large, or that the real one lacks, and can choose the wrong order."], "caution": "The crystal's structure or ground state is in some doubt; see the notes after the results.", "values": {"log_moment_slope_with_log_volume": null, "hydrostatic_bulk_modulus_GPa": 238}, "structure": {"cell": {"a": 6.349, "c": 6.137}, "sites": [["Ga", "4a", 0, 0, 0], ["Ir", "4a", 0, 0, 0.4872], ["O", "8b", 0, 0.1948, 0.2429], ["O", "8b", 0, 0.1953, 0.7396]], "relaxed_in": "r²SCAN", "starting_structure": "a calculated one, made by putting other elements into a structure from the Materials Project or the Crystallography Open Database and relaxing it with the learned potential PET-OMat"}, "ground_state": {"method": "r²SCAN", "program": "The DFT code, and the DFT code for spin–orbit coupling, in r²SCAN's locally collinear form", "energy_above_hull_meV_per_atom": 0, "magnetic_order": "antiferromagnetic"}, "notes_on_the_results": {"notes": ["With 2% less and more volume (steps of 0.02 in ln V), and the shape and atoms relaxed, in the same magnetic order, the pressure changes by +4.97 and −4.54 GPa, which is a bulk modulus of 238 GPa. Each 1% of volume changes a by 0.39% and c by 0.21%.", "The remaining notes are on the crystal's structure and ground state.", "Spin–orbit coupling takes the ground state's density of states at the Fermi level from 0.13 to 0.23 per eV per atom.", "By the formula's charges, its Ir has four 5d electrons, and in an octahedron spin–orbit coupling usually leaves such an ion with no moment (J = 0). So the real crystal may well have no moments on Ir, and no order of them. In our tests K₂OsBr₆ and Ba₂YIrO₆ kept their moments even with the coupling, though both are really non-magnetic (Warzanowski et al., doi:10.1103/PhysRevB.108.125120, 2023; and Hammerath et al., arXiv:1707.06027, 2017).", "The run with the coupling was started afresh, and also from larger moments. The starts ended within 0.1 meV per atom of each other, and the first is given.", "With spin–orbit coupling, Ir's spin density can point many ways within each atom, and r²SCAN has no unique form for that. The run with it takes the locally collinear form, which follows the spin's direction at each point. The gap and Ir's spin can depend strongly on that choice, and on the code. The projected form, which is the DFT code's default and takes only the spin along one axis, tends to give narrower gaps, and the multicollinear form wider ones. None is known to be the most accurate."]}, "run_times": {"this_property": ["r²SCAN relaxation in a fixed cell, 5 runs (12 atoms, 9×9×9 k-mesh, spin-polarised): from 30 s (2 steps) to 55 s (4 steps) on 16 vCPUs (AMD EPYC), summing to 3.6 min."]}}